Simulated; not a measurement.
{"formula": "Cu2ZnSnSe4", "space_group": "I-42m", "property": "the optical frequencies, with the atoms that move in each", "method": {"name": "lattice dynamics at Γ, starting from the crystal as relaxed in rVV10", "program": "VASP 6.6.1", "run_in": "rVV10", "as_run": ["VASP calculated the vibrations at Γ from displacements in rVV10, for the relaxed crystal."], "in_general": "The harmonic frequencies at the zone centre of the primitive cell are calculated in the ground state's own method and magnetic order, for a metal or an insulator. They leave out the longitudinal shift, anharmonicity and the rest of the zone, so they can't show that a crystal is stable. Against 15 or more crystals' measurements, r²SCAN's and HSE06's highest frequency was typically 2 or 3% off, more if soft. Our DFT code gives the force constants, or VASP the forces on displaced atoms, from which our own scripts take them. The scripts impose the crystal's symmetry and the acoustic sum rule, and find the modes."}, "notes": ["VASP calculated the vibrations at Γ from displacements in rVV10, for the relaxed crystal."], "values": {"lowest_optical_vibration_at_Γ_in_cm⁻¹": 52, "highest_vibration_at_Γ_without_the_longitudinal_shift_in_cm⁻¹": 208}, "structure": {"cell": {"a": 5.8, "c": 11.605}, "sites": [["Cu", "4d", 0, 0.5, 0.25], ["Zn", "2a", 0, 0, 0], ["Sn", "2b", 0, 0, 0.5], ["Se", "8i", 0.2398, 0.2398, 0.1354]], "relaxed_in": "rVV10", "starting_structure": "a calculated one from the Materials Project"}, "notes_on_the_results": {"notes": ["Optical vibrations at Γ in cm⁻¹, each with the element that has the largest share of its kinetic energy: 52 (×2, 36% Se), 56 (75% Cu), 72 (34% Sn), 78 (×2, 36% Se), 139 (79% Cu), 143 (×2, 60% Cu), 156 (100% Se), 165 (100% Se), 171 (×2, 49% Se), 173 (100% Se), 182 (×2, 64% Se), 191 (75% Se), 197 (×2, 60% Se), 203 (50% Zn), 208 (57% Se).", "Each element's frequency in cm⁻¹, if one of its atoms moved in every primitive cell, all in step, with the other atoms held, as a root mean square over sites and directions: Cu 123, Zn 139, Sn 140 and Se 154. The root mean square of all the frequencies at Γ, with the three acoustic ones as zero, is 143 cm⁻¹."], "on_the_method": {"caveats": ["This is the stannite ordering. Neutron studies find the kesterite ordering, with Cu and Zn partly mixed."]}}, "run_times": {"this_calculation": ["VASP, rVV10 forces in one displaced cell for Γ phonons, 10 runs (8 atoms, 432 k-points): 2.3 to 7.2 min each on 16 vCPUs, summing to 47 min."]}}